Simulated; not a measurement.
{"film": "amorphous SiO₂ with one OH group to six Si", "guest": "Re", "method": "Plane-wave PAW DFT in our DFT code, at Γ, in fixed periodic cells with one added atom of the guest. Many starts were proposed by a learned potential, and r²SCAN found every structure here, with a cutoff of 330 eV, coarse grids and a held total spin. Energies are single points at those structures, with a free spin and the program's search for lower electronic states, in r²SCAN, r²SCAN+rVV10 and PBEsol at 570 eV, and in HSE06 and DD-PBE0 at 510 eV. (The cutoffs are smooth, and the program's warnings quote their upper ends, 10% higher.) Another method may prefer another site, spin or path than r²SCAN's. DD-PBE0 is PBE0 with 1/ε∞ of exact exchange, here 0.47. A full shell with a wide gap was tested for a magnetic state only in r²SCAN. There is no spin–orbit coupling, and no thermal or zero-point term. A cell's highest filled and lowest empty Kohn–Sham levels are given where they lie at the guest, shifted for its images, which can put them outside the gap.", "cells": "The film is modelled by 5 periodic cells, with no surface, which were chosen from 12 for a low energy and a wide gap. Each was built from chosen groups, with no dangling bond, by Wooten, Winer and Weaire's bond switching on our own rough springs, at a chosen 2.15 g/cm³, so its chemistry is assumed, and a deposited film has more defects. The learned potential PET-MAD-S 1.6 then relaxed each, with or without a brief anneal, and kept whichever of 60 or more local disturbances lowered it, and r²SCAN+rVV10 relaxed it to zero stress. This record uses 3 of them.", "check_against_measurements": "We found no measured energy of solution or charge level to check these against. Ten ions' bonds in silica, two silicate glasses and As₂Se₃ were a mean of 3.7% from those in X-ray absorption, and mostly too long, which missed our mark of 3%. The measured ions have compensating charges nearby, which these lack, and six are in a glass of another composition.", "known_errors": "Cells scatter by a median 0.14 eV, and in 10 trials another seed's first search moved the stablest energy by a mean of 0.15 eV (each about 6% of a typical one), and at worst by 0.65 eV. In cells four times as large, 9 energies at charge +1 moved by a mean of 0.02 eV (about 1%), 16 at +2 by 0.10 eV (2%), and 10 at higher charges by 0.25 eV (5%), and at worst by 0.53 eV. About a tenth of charged sites have a potential that is centred away from the guest, and can be further off. VASP's r²SCAN, at the same structures, differed from 21 energies of solution by a mean of 0.04 eV (1.5%). A search twice as hard found a site over 0.1 eV lower for 16 of 81 charges, and ended that much higher for 3. Real films have rarer and deeper sites, and other defects, than a few small cells do, and their density may differ.", "film_alone": {"atoms_in_a_cell": {"Si": 36, "O": 75, "H": 6}, "density_g_per_cm3": 2.2, "r²SCAN_permittivity_at_Γ_as_a_median_of_three_cells": {"static": 3.94, "optical": 2.13}, "gap_at_Γ_eV": {"r²SCAN": 6.36, "r²SCAN+rVV10": 6.23, "PBEsol": 5.64, "HSE06": 7.5, "DD-PBE0": 10.59}}, "definitions": "An energy of solution is that of moving one atom from its own crystal (hcp Re, relaxed in each semilocal method on a dense mesh), or from the vacuum, to the lowest site found in a cell. Any electrons go to or from the middle of that method's gap. A real contact sets another Fermi level, and each eV higher adds the charge × 1 eV, so a negative energy needn't mean that the metal dissolves. A charge is the whole cell's, and needn't be the guest's oxidation state. Its images are corrected by Kumagai and Oba's scheme. Charges from 0 to +3 were tried. A learned potential relaxed over 100 starts in a cell, in its voids and its bonds, and at each charge r²SCAN relaxed the lowest few and some others. The guest replaces no atom, so a slow reaction with the film could end lower. A charge has values only if r²SCAN leaves no loose electron, hole or spin in the film in at least half of the cells, though the film's own bonds may take up or give a pair of electrons. A level under 0 or over the gap lies in a band. Two of the film's atoms count as bonded up to 0.33 Å over their covalent radii's sum, unless both are Si, Ge, B or P and they share two or more N, O or C neighbours. A bond is listed as broken or made only if their distance also changes by over 0.5 Å, and a metal's contacts with metals, Si or Ge aren't listed.", "stablest_charge_at_mid-gap": {"r²SCAN": "+1", "r²SCAN+rVV10": "+1", "PBEsol": "+1", "HSE06": "+1", "DD-PBE0": "+1"}, "its_mean_energy_of_solution_eV": {"from_its_crystal": {"r²SCAN": 4.55, "r²SCAN+rVV10": 4.56, "PBEsol": 5.47}, "from_the_free_atom": {"r²SCAN": -2.96, "r²SCAN+rVV10": -3.4, "PBEsol": -3.31, "HSE06": -2.63, "DD-PBE0": -2.88}}, "references'_moments_μB": {"the_free_atom": 5.0}, "mean_charge_levels_over_the_valence_edge_eV": {"r²SCAN": {"+3/+2": -0.08, "+2/+1": 1.42, "+1/0": 3.79}, "r²SCAN+rVV10": {"+3/+2": -0.1, "+2/+1": 1.45, "+1/0": 3.76}, "PBEsol": {"+3/+2": -0.17, "+2/+1": 1.35, "+1/0": 3.06}, "HSE06": {"+3/+2": 0.96, "+2/+1": 2.18, "+1/0": 4.85}, "DD-PBE0": {"+3/+2": 2.78, "+2/+1": 3.92, "+1/0": 7.2}}, "methods_agree_on": {"the_stablest_charge": true, "the_sign_from_its_crystal": true, "the_sign_from_the_free_atom": true}, "by_charge": {"0": {"mean_from_its_crystal_eV": {"r²SCAN": 5.15, "r²SCAN+rVV10": 5.2, "PBEsol": 5.72}, "mean_from_the_free_atom_eV": {"r²SCAN": -2.35, "r²SCAN+rVV10": -2.76, "PBEsol": -3.07, "HSE06": -1.54, "DD-PBE0": -0.98}, "r²SCAN_lowest_sites": {"cell 1": {"from_its_crystal_eV": 5.12, "film's_bonds_changed": {"broken": {"Si–O": 1, "O–H": 1}}, "neighbours_Å": "H 1.66, O 1.71, O 2.23, O 2.30, Si 2.31, O 2.72", "guest's_Bader_charge_e": 0.92, "cell's_moment_μB": 1.0, "guest's_Hirshfeld_moment_μB": 0.67, "highest_filled_level": {"over_the_film's_valence_edge_eV": 3.88, "share_on_the_guest": 0.54}, "lowest_empty_level": {"over_the_film's_valence_edge_eV": 5.51, "share_on_the_guest": 0.54}, "atoms_within_3.6_Å_of_the_guest_xyz": "H -0.20 0.19 -1.63; O 1.22 -1.20 0.06; O -0.28 0.45 2.16; O -1.75 1.49 0.03; Si -1.82 -1.37 0.34; O 2.42 1.19 -0.33; H -1.66 2.46 0.12; O 0.65 2.78 1.38; Si 0.52 1.81 2.66; O -2.25 -1.30 1.97; O -3.22 -0.72 -0.28; Si -1.65 -0.15 2.90; Si -3.21 0.89 -0.48; O -1.68 -2.96 -0.01; H 2.72 1.93 -0.88; Si 3.51 0.03 0.05"}, "cell 2": {"from_its_crystal_eV": 5.19, "film's_bonds_changed": {"broken": {"O–H": 1}}, "neighbours_Å": "H 1.66, O 1.94, O 2.27, O 2.31", "guest's_Bader_charge_e": 1.02, "cell's_moment_μB": 3.0, "guest's_Hirshfeld_moment_μB": 2.64, "highest_filled_level": {"over_the_film's_valence_edge_eV": 4.5, "share_on_the_guest": 0.75}, "lowest_empty_level": {"over_the_film's_valence_edge_eV": 6.01, "share_on_the_guest": 0.71}, "atoms_within_3.6_Å_of_the_guest_xyz": "H -1.49 0.73 -0.14; O -0.40 -1.64 -0.96; O 0.64 1.93 1.00; O 2.06 -0.92 0.51; H 2.02 -1.63 1.19; Si -0.54 2.62 1.99; O 2.87 0.09 -1.75; Si -0.32 -3.22 -1.00; Si 2.01 2.75 0.47; Si 3.32 -0.84 -0.52; O -2.08 -0.87 2.72; O 2.18 2.62 -1.14; O -1.19 1.57 3.00"}, "cell 3": {"from_its_crystal_eV": 5.15, "film's_bonds_changed": {"broken": {"Si–O": 1, "O–H": 1}}, "neighbours_Å": "H 1.61, O 1.85, O 1.90, Si 2.38, O 2.39", "guest's_Bader_charge_e": 0.98, "cell's_moment_μB": 1.0, "guest's_Hirshfeld_moment_μB": 0.72, "highest_filled_level": {"over_the_film's_valence_edge_eV": 2.98, "share_on_the_guest": 0.55}, "lowest_empty_level": {"over_the_film's_valence_edge_eV": 4.43, "share_on_the_guest": 0.63}, "atoms_within_3.6_Å_of_the_guest_xyz": "H 0.53 -1.50 0.26; O -0.84 0.11 1.65; O 1.51 0.11 -1.16; Si -1.83 -1.52 -0.12; O -0.56 2.32 -0.14; O -1.10 1.30 -2.51; Si -1.67 2.28 -1.35; Si 3.05 -0.20 -0.80; Si -0.89 1.09 2.94; O -1.68 -2.61 1.11; O 3.21 -0.61 0.76; O -3.31 -0.77 0.03; O -1.98 -2.35 -1.52; Si 0.03 3.30 1.06; O -0.17 2.47 2.45"}}}, "+1": {"mean_from_its_crystal_eV": {"r²SCAN": 4.55, "r²SCAN+rVV10": 4.56, "PBEsol": 5.47}, "mean_from_the_free_atom_eV": {"r²SCAN": -2.96, "r²SCAN+rVV10": -3.4, "PBEsol": -3.31, "HSE06": -2.63, "DD-PBE0": -2.88}, "r²SCAN_lowest_sites": {"cell 1": {"from_its_crystal_eV": 4.7, "charge_correction_in_that_eV": 0.38, "film's_bonds_changed": {"broken": {"O–H": 1}}, "neighbours_Å": "H 1.63, O 1.93, O 2.12, O 2.16, O 2.21, O 2.48", "guest's_Bader_charge_e": 1.51, "cell's_moment_μB": 2.0, "guest's_Hirshfeld_moment_μB": 1.6, "highest_filled_level": {"over_the_film's_valence_edge_eV": 2.9, "share_on_the_guest": 0.69}, "lowest_empty_level": {"over_the_film's_valence_edge_eV": 4.34, "share_on_the_guest": 0.62}, "atoms_within_3.6_Å_of_the_guest_xyz": "H 0.01 0.67 -1.48; O -0.58 -1.80 -0.38; O 2.09 0.03 -0.32; O -2.08 0.44 0.36; O 0.49 1.65 1.39; O -0.15 -0.61 2.40; H -2.13 1.42 0.47; H 2.29 0.49 -1.15; Si 0.48 0.82 2.85; Si -1.86 -2.52 0.30; Si 0.09 3.19 0.90; Si -3.40 -0.26 -0.37; Si 3.26 -1.07 0.18; O -1.46 3.12 0.38; Si -1.57 -1.21 2.98; O -2.04 -2.28 1.90"}, "cell 2": {"from_its_crystal_eV": 4.62, "charge_correction_in_that_eV": 0.43, "film's_bonds_changed": {"broken": {"O–H": 1}}, "neighbours_Å": "H 1.65, O 1.91, O 2.23, O 2.31", "guest's_Bader_charge_e": 1.59, "cell's_moment_μB": 4.0, "guest's_Hirshfeld_moment_μB": 3.46, "highest_filled_level": {"over_the_film's_valence_edge_eV": 0.84, "share_on_the_guest": 0.56}, "lowest_empty_level": {"over_the_film's_valence_edge_eV": 3.22, "share_on_the_guest": 0.76}, "atoms_within_3.6_Å_of_the_guest_xyz": "H -1.47 0.70 -0.23; O -0.44 -1.64 -0.87; O 0.58 1.93 0.95; O 2.01 -0.95 0.61; H 1.98 -1.70 1.26; O 2.57 0.12 -1.62; O -2.02 -0.81 2.50; Si -0.59 2.65 1.96; Si 3.23 -0.83 -0.49; Si -0.40 -3.25 -1.02; Si 1.97 2.79 0.43; O 2.07 2.64 -1.18; O -1.23 1.57 2.95"}, "cell 3": {"from_its_crystal_eV": 4.33, "charge_correction_in_that_eV": 0.4, "film's_bonds_changed": {"broken": {"Si–O": 1, "O–H": 1}, "made": {"Si–O": 1}}, "neighbours_Å": "H 1.66, O 1.91, O 2.18, O 2.24", "guest's_Bader_charge_e": 1.61, "cell's_moment_μB": 4.0, "guest's_Hirshfeld_moment_μB": 3.46, "highest_filled_level": {"over_the_film's_valence_edge_eV": 1.11, "share_on_the_guest": 0.57}, "lowest_empty_level": {"over_the_film's_valence_edge_eV": 3.6, "share_on_the_guest": 0.74}, "atoms_within_3.6_Å_of_the_guest_xyz": "H -0.73 0.48 -1.41; O 1.46 1.23 -0.05; O -1.39 -1.67 0.12; O 1.21 -0.76 1.72; H -1.13 -2.32 -0.57; H 0.77 -1.27 2.43; O 1.81 -1.73 -1.47; O -1.70 -1.04 2.53; Si 2.41 1.80 -1.23; Si -2.09 -2.25 1.53; O -0.41 3.43 -0.48; Si 2.87 -1.01 1.72"}}}, "+2": {"mean_from_its_crystal_eV": {"r²SCAN": 6.31, "r²SCAN+rVV10": 6.23, "PBEsol": 6.94}, "mean_from_the_free_atom_eV": {"r²SCAN": -1.19, "r²SCAN+rVV10": -1.73, "PBEsol": -1.84, "HSE06": -1.07, "DD-PBE0": -1.51}, "r²SCAN_lowest_sites": {"cell 1": {"from_its_crystal_eV": 5.71, "charge_correction_in_that_eV": 1.6, "film's_bonds_changed": {"broken": {"O–H": 1}}, "neighbours_Å": "H 1.63, O 1.89, O 2.06, O 2.07, O 2.17, O 2.35", "guest's_Bader_charge_e": 2.0, "cell's_moment_μB": 3.0, "guest's_Hirshfeld_moment_μB": 2.35, "highest_filled_level": {"over_the_film's_valence_edge_eV": -0.51, "share_on_the_guest": 0.55}, "lowest_empty_level": {"over_the_film's_valence_edge_eV": 1.51, "share_on_the_guest": 0.68}, "atoms_within_3.6_Å_of_the_guest_xyz": "H -0.06 0.66 -1.49; O -0.53 -1.77 -0.37; O -2.00 0.47 0.19; O 2.04 -0.02 -0.36; O 0.50 1.65 1.32; O -0.16 -0.55 2.27; H -2.05 1.46 0.32; H 2.32 0.68 -0.98; Si 0.50 0.86 2.82; Si -1.85 -2.54 0.26; Si 0.10 3.21 0.84; O -1.44 3.06 0.29; Si -3.39 -0.27 -0.48; Si 3.31 -1.08 0.13; Si -1.56 -1.18 2.92; O -2.02 -2.26 1.84"}, "cell 2": {"from_its_crystal_eV": 6.75, "charge_correction_in_that_eV": 1.61, "film's_bonds_changed": {"broken": {"O–H": 1}}, "neighbours_Å": "H 1.62, O 1.90, O 2.14, O 2.17, O 2.17, O 2.56", "guest's_Bader_charge_e": 1.95, "cell's_moment_μB": 3.0, "guest's_Hirshfeld_moment_μB": 2.39, "highest_filled_level": {"over_the_film's_valence_edge_eV": -0.24, "share_on_the_guest": 0.55}, "lowest_empty_level": {"over_the_film's_valence_edge_eV": 1.4, "share_on_the_guest": 0.7}, "atoms_within_3.6_Å_of_the_guest_xyz": "H 0.91 -0.23 1.32; O 0.87 -1.36 -1.00; O -0.38 1.95 0.79; O -1.55 -1.09 1.05; O 1.46 1.43 -0.73; O -0.44 1.27 -2.17; Si 1.11 2.63 0.40; O -2.78 -0.34 -1.02; Si 1.18 1.48 -2.40; Si 1.27 -1.32 -2.61; H -1.08 1.24 -2.89; Si -3.11 -1.19 0.31; Si -1.34 -1.72 2.63; Si -1.87 2.77 1.02; O 1.86 0.16 -2.97; O 0.10 -2.38 2.57"}, "cell 3": {"from_its_crystal_eV": 6.46, "charge_correction_in_that_eV": 1.6, "film's_bonds_changed": {"broken": {"O–H": 1}}, "neighbours_Å": "H 1.62, O 1.86, O 2.12, O 2.18, O 2.24, O 2.46", "guest's_Bader_charge_e": 1.98, "cell's_moment_μB": 3.0, "guest's_Hirshfeld_moment_μB": 2.4, "highest_filled_level": {"over_the_film's_valence_edge_eV": -0.69, "share_on_the_guest": 0.52}, "lowest_empty_level": {"over_the_film's_valence_edge_eV": 1.27, "share_on_the_guest": 0.7}, "atoms_within_3.6_Å_of_the_guest_xyz": "H 0.29 -0.68 -1.45; O 1.83 0.15 0.32; O 0.39 1.96 -0.68; O -2.10 -0.38 -0.43; O -0.67 -2.03 0.67; O -0.75 1.34 1.92; H -0.42 2.43 -0.96; Si -2.22 -1.99 -0.02; O -2.44 2.14 0.14; Si -3.04 1.00 -0.85; Si 3.31 -0.48 0.54; Si -2.21 2.17 1.75; Si 0.40 1.67 3.13; Si 1.83 2.94 -0.98"}}}, "+3": {"mean_from_its_crystal_eV": {"r²SCAN": 9.57, "r²SCAN+rVV10": 9.44, "PBEsol": 9.93}, "mean_from_the_free_atom_eV": {"r²SCAN": 2.06, "r²SCAN+rVV10": 1.48, "PBEsol": 1.15, "HSE06": 1.73, "DD-PBE0": 1.01}, "r²SCAN_lowest_sites": {"cell 1": {"from_its_crystal_eV": 9.39, "charge_correction_in_that_eV": 3.61, "film's_bonds_changed": "none", "neighbours_Å": "O 2.02, O 2.04, O 2.07, O 2.07, O 2.60, O 2.71", "guest's_Bader_charge_e": 1.97, "cell's_moment_μB": 4.0, "guest's_Hirshfeld_moment_μB": 3.33, "highest_filled_level": {"over_the_film's_valence_edge_eV": -1.94, "share_on_the_guest": 0.6}, "lowest_empty_level": {"over_the_film's_valence_edge_eV": 0.29, "share_on_the_guest": 0.74}, "atoms_within_3.6_Å_of_the_guest_xyz": "O 1.69 -0.64 0.91; O 0.96 -0.61 -1.70; O -1.19 0.87 1.45; O -1.78 0.60 -0.87; O 1.55 1.86 0.96; H 1.83 -0.25 -1.95; O -0.88 -2.54 0.27; Si -2.64 0.92 0.57; H -1.14 1.23 2.41; Si 2.39 0.71 1.71; H -1.34 -2.73 -0.56; O -1.30 -1.51 -2.36; Si -2.20 -0.16 -2.37; Si 0.24 -1.70 -2.84; Si 2.69 -2.00 0.51; O -3.35 -0.45 0.89"}, "cell 2": {"from_its_crystal_eV": 9.75, "charge_correction_in_that_eV": 3.6, "film's_bonds_changed": "none", "neighbours_Å": "O 2.09, O 2.10, O 2.10, O 2.13, O 2.75", "guest's_Bader_charge_e": 1.95, "cell's_moment_μB": 4.0, "guest's_Hirshfeld_moment_μB": 3.39, "lowest_empty_level": {"over_the_film's_valence_edge_eV": 0.2, "share_on_the_guest": 0.78}, "atoms_within_3.6_Å_of_the_guest_xyz": "O 1.34 0.86 1.35; O 1.45 0.14 -1.51; O -1.19 -0.43 1.68; O -1.32 -0.42 -1.61; H -0.89 0.09 2.47; H 2.26 -0.37 -1.34; O 0.65 2.66 -0.20; O -1.75 1.92 -0.98; O -0.85 -2.67 0.72; Si -0.44 2.82 -1.40; Si 1.61 2.58 1.10; Si -2.52 0.84 -1.93; Si -1.48 -2.11 2.09; Si 1.94 0.11 2.77; O 0.17 2.04 -2.71; Si -1.31 -1.77 -2.67; Si 1.51 1.17 -2.94; O 2.38 -1.37 2.29"}, "cell 3": {"from_its_crystal_eV": 9.57, "charge_correction_in_that_eV": 3.45, "film's_bonds_changed": {"broken": {"O–H": 2}, "made": {"O–H": 1}}, "neighbours_Å": "H 1.60, O 1.80, O 1.82, O 2.12, O 2.17", "guest's_Bader_charge_e": 2.2, "cell's_moment_μB": 2.0, "guest's_Hirshfeld_moment_μB": 1.53, "highest_filled_level": {"over_the_film's_valence_edge_eV": -1.86, "share_on_the_guest": 0.49}, "lowest_empty_level": {"over_the_film's_valence_edge_eV": -0.35, "share_on_the_guest": 0.54}, "atoms_within_3.6_Å_of_the_guest_xyz": "H 0.42 -1.36 0.75; O -1.72 -0.05 0.54; O 0.92 1.01 1.21; O -0.16 -1.30 -1.66; O 1.84 -0.11 -1.14; Si 1.51 -1.58 -1.83; Si -2.39 -0.68 1.98; Si 2.41 1.84 1.41; O -1.64 -2.10 2.12; O -1.80 0.17 -2.95; O 1.96 -2.74 -0.87; Si -1.34 -1.35 -2.94; Si 3.32 0.75 -1.02; O -1.91 0.47 2.99"}}}}, "doubts": ["Some of these results are doubtful; see the notes after them."], "notes_on_the_results": {"doubts": ["At charge 0, the cells' sites rank quite differently in PBEsol and DD-PBE0 than in r²SCAN, so the mean there is probably too high, and its levels unsure.", "At charge +1 in cell 3, the film ends 0.06 eV lower in r²SCAN once the guest is taken out again, and that gain isn't counted.", "At charge +3, the cells' sites rank quite differently in PBEsol and DD-PBE0 than in r²SCAN, so the mean there is probably too high, and its levels unsure."]}, "run_times": ["the guest's starting places, by geometry alone, 3 runs: 20 to 24 s each on 4 vCPUs (AMD EPYC 9755).", "relaxations with a learned potential, and not DFT, 24 runs (118 atoms): 5 to 35 s each on one shared H100.", "relaxations at each charge, in r²SCAN at the searches' cutoff, in our DFT code, 3 runs (118 atoms): 270 to 314 s each on one H100.", "single points in r²SCAN, then r²SCAN+rVV10, then PBEsol, with the search for lower states, in our DFT code, 15 runs (117 to 118 atoms): 43 to 958 s each on 8 vCPUs (AMD EPYC, AMD EPYC 9755, Intel Xeon).", "single points in HSE06, then DD-PBE0, with the search for lower states, in our DFT code, 3 runs (117 atoms): 13 to 15 s each on one H200.", "single points in HSE06, then DD-PBE0, with the search for lower states, in our DFT code, 12 runs (118 atoms): 28 to 77 s each on one H100.", "relaxations of the film with the guest taken out, in r²SCAN at the searches' cutoff, in our DFT code, 3 runs (117 atoms): 530 to 772 s each on 4 vCPUs (AMD EPYC 9755).", "single points in r²SCAN, with the search for lower states, in our DFT code, 3 runs (117 atoms): 159 to 167 s each on 8 vCPUs (AMD EPYC 9755).", "relaxations at each charge, in r²SCAN at the searches' cutoff, in our DFT code (118 atoms): 1,390 s on 4 vCPUs (AMD EPYC 9755).", "the free atom in r²SCAN, in our DFT code (1 atoms): 25 s on 8 vCPUs (AMD EPYC).", "the free atom in r²SCAN+rVV10, in our DFT code (1 atoms): 38 s on 8 vCPUs (AMD EPYC).", "the free atom in PBEsol, in our DFT code (1 atoms): 18 s on 8 vCPUs (AMD EPYC).", "the free atom in HSE06, in our DFT code (1 atoms): 29 s on 8 vCPUs (AMD EPYC).", "the free atom in DD-PBE0, in our DFT code (1 atoms): 63 s on 8 vCPUs (AMD EPYC 9755).", "the guest's own crystal, relaxed in r²SCAN, in our DFT code (2 atoms): 18 s on 8 vCPUs (AMD EPYC).", "the guest's own crystal, relaxed in r²SCAN+rVV10, in our DFT code (2 atoms): 19 s on 8 vCPUs (AMD EPYC).", "the guest's own crystal, relaxed in PBEsol, in our DFT code (2 atoms): 13 s on 8 vCPUs (AMD EPYC)."]}